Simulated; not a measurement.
{"formula": "EuPd2(SO4)4", "space_group": "C2/m", "property": "relaxed structure and formation energy", "method": {"name": "r²SCAN", "program": "dft", "known_error": "On oxides and halides in our tests, it missed measured formation enthalpies by 0.07 eV per atom and volumes by 1% on average. Its competing phases and elements may have used any of our builds. Put on one zero, their energies agreed within 0.13 meV per atom in nine of ten, but about one magnetic run in fifty ended in another state."}, "notes": ["A learned potential took the relaxation's first steps, and DFT finished it. No distortion of lower symmetry was looked for, except any that an order of spins or orbitals brings, so the crystal may be unstable against one.", "The hull is built from a list of measured and predicted phases of these elements, in the same method. Most of those were relaxed by a learned potential and then loosely by DFT, which in a few left the potential's cell as it was.", "In our tests the cohesive energies of 22 transition metals missed by 0.4 eV per atom on average, and a compound carries its elements' errors in proportion.", "A label such as Pd1 counts that element's sites, in the structure's order.", "Our list of phases has no other structure of this formula, so none was compared.", "r²SCAN can make the volume of a compound of divalent Eu 5% too small. It also binds trivalent Eu too weakly, by about 0.6 eV for each Eu atom beyond its usual error, in our test against measurement.", "r²SCAN can choose the wrong magnetic order in a metal."], "caution": "Some of these results are doubtful; see the notes after them.", "structure": {"cell": {"a": 8.987, "b": 8.98, "c": 8.665, "beta": 111.18}, "sites": [["Eu", "2a", 0, 0, 0], ["Pd", "2c", 0, 0, 0.5], ["Pd", "2d", 0, 0.5, 0.5], ["S", "8j", 0.162, 0.249, 0.7385], ["O", "8j", 0.0164, 0.3473, 0.6699], ["O", "8j", 0.1396, 0.1576, 0.8666], ["O", "8j", 0.1674, 0.1535, 0.5971], ["O", "8j", 0.1934, 0.162, 0.2058]], "relaxed_in": "r²SCAN", "before_relaxation": {"source": "a guess, made by putting other elements into another crystal's structure, and relaxing or resizing it with learned potentials", "space_group": "C2/m", "cell": {"a": 9.261, "b": 8.935, "c": 8.95, "beta": 112.41}, "sites": [["Eu", "2a", 0, 0, 0], ["Pd", "2c", 0, 0, 0.5], ["Pd", "2d", 0, 0.5, 0.5], ["S", "8j", 0.151, 0.249, 0.7433], ["O", "8j", 0.0113, 0.3488, 0.6677], ["O", "8j", 0.1191, 0.1583, 0.862], ["O", "8j", 0.1648, 0.1507, 0.613], ["O", "8j", 0.2069, 0.1645, 0.1909]]}}, "values": {"formation_energy_eV_per_atom": -1.436, "energy_above_hull_meV_per_atom": 6, "cohesive_energy_eV_per_atom": 4.38, "band_gap_eV": 0.0, "states_at_fermi_level_per_eV_per_atom": 0.44, "unenhanced_sommerfeld_coefficient_mJ_per_K2_per_mol_of_atoms": 1.03, "density_g_per_cm3": 3.82, "volume_Å3_per_atom": 14.17, "magnetic_order": "ferrimagnetic", "kind_of_order_is_decided_in_this_method": true, "net_moment_μB_per_formula_unit": 5.0, "dimensions_of_bonding": 3, "is_polar": false, "nearest_neighbours_Å": {"S–O": 1.45, "Pd–O": 1.98, "Eu–O": 2.44}, "neighbours": {"Eu": "8 O (4 at 2.44 and 4 at 2.47 Å) [EuO₈ cube]", "Pd1 and Pd2": "4 O at 1.98 to 1.99 Å [PdO₄ square]", "S": "4 O (2 at 1.45 and 2 at 1.51 Å)", "O1 and O3": "1 S at 1.51 Å and 1 Pd at 1.98 to 1.99 Å (S–O–Pd 120 to 121°)", "O2 and O4": "1 S at 1.45 Å and 1 Eu at 2.44 to 2.47 Å"}, "lowest_mixture_of_other_formulas": [{"formula": "PdSO4", "space_group": "P4_2/m", "share_of_atoms": 0.391, "formation_energy_eV_per_atom": -1.07, "structure_is_from": "OQMD"}, {"formula": "Eu2(SO4)3", "space_group": "C2/c", "share_of_atoms": 0.37, "formation_energy_eV_per_atom": -2.111, "structure_is_by_analogy": true}, {"formula": "Pd(SO4)2", "space_group": "C2/m", "share_of_atoms": 0.239, "formation_energy_eV_per_atom": -1.015, "structure_is_from": "OQMD"}], "energy_above_that_mixture_meV_per_atom": 6}, "notes_on_the_results": {"notes": ["The states at the Fermi level are averaged over about 0.1 eV. Its bands overlap so little that this average may be what gives it most of them, so they and the Sommerfeld coefficient are only rough.", "Through its 8 O, Eu shares corners with 8 S. Through its 4 O, each Pd shares corners with 4 S. Through its 4 O, S shares corners with 2 Eu and 2 Pd.", "The formation energy is relative to distorted bcc Eu (antiferromagnetic in r²SCAN), fcc Pd (ferromagnetic in r²SCAN, unlike the real metal; the moments lower that metal by about 10 meV per Pd atom), orthorhombic S₈ and O₂ molecules.", "Its Eu has a moment of about 6 μB, which marks it as trivalent, or nearly so. The real trivalent ion has no moment in its ground state, since its orbital moment, which is left out here, cancels its spin. r²SCAN also puts its one empty majority-spin 4f level at or just above the Fermi level, which closes any real gap or makes it far too narrow.", "Any gap is under 0.05 eV, as the valence and conduction bands touch or nearly do. r²SCAN puts europium's filled 4f states too high, which often closes a gap, and then makes its magnetic order unreliable. In that functional the crystal's electrons nearly fill whole bands, so the real one may well be a semiconductor."]}, "run_times": {"relaxation_and_ground_state": ["The learned potential PET-OMat, first guess at the structure, which DFT may not use (23 atoms): 19 s on 4 vCPUs (AMD EPYC).", "r²SCAN single point (23 atoms, 32 k-points, spin-polarised): 67 s on 4 vCPUs (Intel Xeon).", "r²SCAN single point, 24 runs (spin-polarised): from 13 s (23 atoms, 96 k-points, light settings) to 2.7 min (46 atoms, 180 k-points) on 16 vCPUs, summing to 17 min.", "r²SCAN relaxation, 4 runs (spin-polarised): from 2.3 min (23 atoms, 128 k-points, 9 steps) to 9.2 min (46 atoms, 180 k-points, 2 steps) on 16 vCPUs (Intel Xeon), summing to 25 min.", "r²SCAN single point with band energies, 2 runs (23 atoms, 360 k-points, spin-polarised): 47 s (bands at 212 k-points) and 74 s (bands at 37 k-points) on 16 vCPUs.", "Together these used 12 vCPU-hours."]}}